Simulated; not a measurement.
{"subject": "A step of wet etching: the Si–O bond of SiF₃–OSiH₃, attacked in water by HF with acetic acid, with 3 further water molecules", "context": "The cluster is a free molecule that stands for one site of SiO₂, with no lattice to hold it. The etchant is met in HF diluted with acetic acid. Clusters and etchants are crossed systematically, so this needn't be a workable etch, and one step's rate isn't a film's etch rate.", "cluster_smiles": "F[Si:1](F)(F)[O:2][SiH3]", "etchant_smiles": "[FH:3].CC(O)=O", "numbered_atoms": "1 is the centre, 2 leaves it, and 3 or an atom like it attacks. Protons on N, O, S and halogens are free to move, so the names are of the starting forms.", "total_charge": 0, "method": {"search": "A learned potential (OrbMol-v2), with a correction for the solvent that we fitted to DFT, searched at random for the complexes, intermediates and saddles, with protons passing directly or by way of the other molecules. It kept only paths on which the named etchant breaks the named bond, though a water may bind the centre too, and which leave the cluster's other bonds whole. So an attack by another of the molecules, on another bond or on a capping group may be faster. Most of that search ran on a quicker network that we taught to copy the potential, which then refined the lowest. All structures are closed shells, so no path by way of radicals, or of the solid's own electrons and holes, was searched.", "structures_and_vibrations": "B3LYP-D4 in PySCF, in a C-PCM continuum of water with SMD's radii (but at least 2 Å for metals), then converged the lowest candidates, followed each saddle downhill to both its ends by relaxations in short steps, and gave the vibrations, by differences of its forces. Its basis is def2-SVP on H to F, and def2-TZVP on heavier atoms without the main groups' f functions, with diffuse functions on N, chalcogens and halogens. Every structure, vibration and energy here is from DFT or beyond. ", "energies": "Final energies are single points by PySCF, in the def2-TZVPD basis with density fitting, in SMD's continuum of water at 25 °C, with SMD18's radii for Br and I and at least 2 Å for each metal. Elements past Kr have def2's scalar-relativistic core potentials, and there is no other relativity, no spin–orbit coupling and no counterpoise correction. The second continuum is C-PCM, with 1.2 times the van der Waals radii (1.32 Å for H, and at least 2.4 Å for metals) and no surface tensions. The values in a vacuum are on the same structures. There most ions with two or more negative charges don't bind their last electrons, which only the basis holds in. CCSD(T) is a composite estimate of its basis limit in a vacuum, with ωB97M-V's solvation energy added: Hartree–Fock in quadruple zeta, MP2's correlation extrapolated from triple and quadruple zeta (both by PySCF), and Psi4's DLPNO-CCSD(T) less its local MP2 in triple zeta, with its normal cut-offs, but for a tight one on pairs and looser ones on triples. The bases are jun-cc-pV(n+d)Z for H, B to F and Al to Cl, cc-pwCVnZ for the d block, and aug-cc-pwCVnZ less its highest diffuse shell for the heavier p block, with core potentials from Cu on. The d block's outer cores and the heavier p block's d shells are correlated, and other cores are frozen. On 14 small reactions of ours, the local approximation was 0.014 eV (0.6% of their mean size) from canonical CCSD(T) on average, and at most 0.04 eV (3%), and bound every complex a little too weakly.", "charges_and_bond_orders": "Charges, Wiberg's bond orders (both in intrinsic atomic orbitals) and frontier levels are ωB97M-V's in SMD. Atoms are numbered by their lines in that point's own structure, and angles are in degrees.", "free_energies": "A free energy adds to each method's energy the zero-point and thermal terms of a rigid rotor and harmonic oscillator, with Grimme's free-rotor entropy for soft modes, at 1 mol/L. Each state is the lowest arrangement that was found for it, with no symmetry number or entropy of conformers, so values are for one bond. Changes of conformer and of hydrogen bonds, the moves of protons away from an intermediate's centre or within the reactants' and products' complexes, and a metal's uptake of water are all taken to be fast.", "barriers_and_rates": "The barrier is the largest rise in free energy along the path, from the separate reactants, their complex, or any intermediate that is reached before that rise's top. B3LYP-D4, with estimated thermal terms, judges which minima off the path are so reached. But where such a minimum seemed deep enough to raise the barrier, and its way in lay within about 30 kJ/mol of that top, ωB97M-V at 25 °C settles it for all methods. Every method's barrier is along the path that is lowest by ωB97M-V, which needn't be its own lowest. Rates are Eyring's, with no tunnelling or recrossing. The continuum is that of pure water at 25 °C at every temperature, which is a rough stand-in for a hot or concentrated bath, and its own entropy is counted in the energy. Bringing molecules together costs a gas's entropy here, so a barrier from the separate reactants probably grows too fast with temperature, by roughly 15 kJ/mol in 100 K, and these rates give no reliable activation energy."}, "known_errors": "These calculations missed their check against measurements, in every method. On 31 measured rates of molecules in water, ωB97M-V's barriers are 13 kJ/mol (17%) off on average, which is over a hundredfold in rate. It orders 49 of 53 clearly different pairs of molecules' rates rightly, but its differences are about as far off as the measured ones are large. Against 19 etch rates of Si, Ge and their compounds, each taken as one site's barrier, it's 27 kJ/mol (30%) off, and orders only 16 of 21 clear pairs rightly, so it doesn't predict selectivities. Its 22 activation energies are 30 kJ/mol (51%) too low on average. No molecule tested an oxidation, fluoride's attack on Si, or any bond of Si or Ge but Si–O, and nothing tested HfO₂, ZrO₂, a low-k film or any III–V compound but AlN. For Si–O bonds, ωB97M-V's barriers are 13 kJ/mol (19%) too high on average for four methylsiloxanes with H₃O⁺ and OH⁻, but 30 (30%) too low against six etch rates of silica. In our own tests, three new searches in place of the one, with an earlier and less thorough way of following them up, moved 102 barriers by 4 kJ/mol (6%) on average, 13 of them by over 10, and by at most 26. Converging and vibrating the structures again in a triple-zeta basis on every atom moved 21 smaller cases' barriers by 1.2 kJ/mol (1.4%) on average, and by at most 4. The forces leave out the grid's response. Adding it, on a finer grid, moved 34 structures' free energies by 0.3 kJ/mol on average (0.4% of a typical barrier), and by at most 3.", "separate_reactants": {"about": "The zero of every level is the cluster alone at 1 mol/L, and the etchant together with its waters at 1 mol/L, each in the continuum. That leaves out the coming together of C₂H₄O₂ and HF from a dilute bath, whose free energy is +5 kJ/mol by ωB97M-V at 1 mol/L, from three waters round each.", "cluster": {"centre": "Si2", "centre's_charge": 2.16, "centre's_neighbours": [{"atoms": "Si2–O5", "group": "O(Si), which leaves", "length_ang": 1.569, "bond_order": 0.81, "charge": -1.02, "hydrogen_bonds_accepted": 0}, {"atoms": "Si2–F1", "group": "F", "length_ang": 1.585, "bond_order": 0.66, "charge": -0.57, "hydrogen_bonds_accepted": 0, "angle_from_the_leaving_atom": 112}, {"atoms": "Si2–F3", "group": "F", "length_ang": 1.586, "bond_order": 0.66, "charge": -0.57, "hydrogen_bonds_accepted": 0, "angle_from_the_leaving_atom": 112}, {"atoms": "Si2–F4", "group": "F", "length_ang": 1.586, "bond_order": 0.66, "charge": -0.57, "hydrogen_bonds_accepted": 0, "angle_from_the_leaving_atom": 112}], "highest_filled_eV": -11.712, "lowest_empty_eV": 0.612}, "etchant_with_its_waters": {"molecules": "C₂H₄O₂ + HF + 3 H₂O", "highest_filled_eV": -10.749}}, "mechanism": "associative: the centre takes a new group, and the bond breaks afterwards", "lowest_path_found": [{"point": "the reactants' complex", "molecules": "Si₂H₃OF₃ + C₂H₄O₂ + HF + 3 H₂O", "free_energy_at_25_C_kJ_per_mol": {"ωB97M-V": 22.0, "PBE0-D3(BJ)": 27.2, "r²SCAN-D4": 21.0, "LC-ωPBE-D3(BJ)": 25.0, "ωB97M-V in C-PCM": 30.8}, "energy_without_thermal_terms_by_ωB97M-V_kJ_per_mol": -36.6, "centre": "Si2", "centre's_charge": 2.12, "centre's_neighbours": [{"atoms": "Si2–O5", "group": "O(Si), which leaves", "length_ang": 1.578, "bond_order": 0.8, "charge": -1.01, "hydrogen_bonds_accepted": 0}, {"atoms": "Si2–F1", "group": "F", "length_ang": 1.59, "bond_order": 0.65, "charge": -0.57, "hydrogen_bonds_accepted": 0, "angle_from_the_leaving_atom": 110}, {"atoms": "Si2–F3", "group": "F", "length_ang": 1.583, "bond_order": 0.66, "charge": -0.56, "hydrogen_bonds_accepted": 0, "angle_from_the_leaving_atom": 116}, {"atoms": "Si2–F4", "group": "F", "length_ang": 1.588, "bond_order": 0.66, "charge": -0.57, "hydrogen_bonds_accepted": 0, "angle_from_the_leaving_atom": 113}]}, {"point": "saddle 1", "what": "Between the two ends of its descents, Si2–F7 forms and H28 moves from F7 to O14.", "unstable_mode_per_cm": "259i", "that_mode_mostly_changes": ["F7–H28", "Si2–F7", "O14–H28"], "free_energy_at_25_C_kJ_per_mol": {"ωB97M-V": 24.9, "PBE0-D3(BJ)": 30.9, "r²SCAN-D4": 20.7, "LC-ωPBE-D3(BJ)": 27.5, "ωB97M-V in C-PCM": 38.7}, "energy_without_thermal_terms_by_ωB97M-V_kJ_per_mol": -32.3, "centre": "Si2", "centre's_charge": 2.08, "centre's_neighbours": [{"atoms": "Si2–O5", "group": "O(Si), which leaves", "length_ang": 1.598, "bond_order": 0.77, "charge": -1.01, "hydrogen_bonds_accepted": 0}, {"atoms": "Si2–F1", "group": "F", "length_ang": 1.618, "bond_order": 0.61, "charge": -0.6, "hydrogen_bonds_accepted": 0, "angle_from_the_leaving_atom": 102}, {"atoms": "Si2–F3", "group": "F", "length_ang": 1.595, "bond_order": 0.65, "charge": -0.57, "hydrogen_bonds_accepted": 0, "angle_from_the_leaving_atom": 119}, {"atoms": "Si2–F4", "group": "F", "length_ang": 1.595, "bond_order": 0.64, "charge": -0.57, "hydrogen_bonds_accepted": 0, "angle_from_the_leaving_atom": 119}, {"atoms": "Si2–F7", "group": "F", "length_ang": 2.267, "bond_order": 0.19, "charge": -0.58, "hydrogen_bonds_accepted": 1, "angle_from_the_leaving_atom": 82}], "other_changing_bonds": [{"atoms": "F7–H28", "length_ang": 1.174, "bond_order": 0.37}, {"atoms": "O14–H28", "length_ang": 1.173, "bond_order": 0.45}]}, {"point": "intermediate 1", "what": "an adduct", "molecules": "Si₂H₃OF₄⁻ + C₂H₄O₂ + H₃O⁺ + 2 H₂O", "free_energy_at_25_C_kJ_per_mol": {"ωB97M-V": -3.6, "PBE0-D3(BJ)": 1.8, "r²SCAN-D4": -5.4, "LC-ωPBE-D3(BJ)": -1.8, "ωB97M-V in C-PCM": 18.3}, "energy_without_thermal_terms_by_ωB97M-V_kJ_per_mol": -74.8, "centre": "Si2", "centre's_charge": 2.04, "centre's_neighbours": [{"atoms": "Si2–O5", "group": "O(Si), which leaves", "length_ang": 1.643, "bond_order": 0.7, "charge": -1.02, "hydrogen_bonds_accepted": 0}, {"atoms": "Si2–F1", "group": "F", "length_ang": 1.677, "bond_order": 0.54, "charge": -0.64, "hydrogen_bonds_accepted": 0, "angle_from_the_leaving_atom": 92}, {"atoms": "Si2–F3", "group": "F", "length_ang": 1.631, "bond_order": 0.6, "charge": -0.6, "hydrogen_bonds_accepted": 0, "angle_from_the_leaving_atom": 120}, {"atoms": "Si2–F4", "group": "F", "length_ang": 1.647, "bond_order": 0.57, "charge": -0.58, "hydrogen_bonds_accepted": 1, "angle_from_the_leaving_atom": 122}, {"atoms": "Si2–F7", "group": "F", "length_ang": 1.729, "bond_order": 0.48, "charge": -0.61, "hydrogen_bonds_accepted": 1, "angle_from_the_leaving_atom": 92}]}, {"point": "saddle 2", "what": "Between the two ends of its descents, Si2–O13 forms, H26 moves from O13 to O10 and H28 moves from O11 to O5.", "unstable_mode_per_cm": "731i", "that_mode_mostly_changes": ["O13–H26", "O10–H26"], "free_energy_at_25_C_kJ_per_mol": {"ωB97M-V": 12.6, "PBE0-D3(BJ)": 20.6, "r²SCAN-D4": 4.7, "LC-ωPBE-D3(BJ)": 13.5, "ωB97M-V in C-PCM": 28.0}, "energy_without_thermal_terms_by_ωB97M-V_kJ_per_mol": -43.4, "centre": "Si2", "centre's_charge": 2.0, "centre's_neighbours": [{"atoms": "Si2–O5", "group": "O(Si), which leaves", "length_ang": 1.741, "bond_order": 0.55, "charge": -0.98, "hydrogen_bonds_accepted": 1}, {"atoms": "Si2–F1", "group": "F", "length_ang": 1.649, "bond_order": 0.57, "charge": -0.62, "hydrogen_bonds_accepted": 0, "angle_from_the_leaving_atom": 98}, {"atoms": "Si2–F3", "group": "F", "length_ang": 1.678, "bond_order": 0.54, "charge": -0.62, "hydrogen_bonds_accepted": 0, "angle_from_the_leaving_atom": 166}, {"atoms": "Si2–F4", "group": "F", "length_ang": 1.67, "bond_order": 0.54, "charge": -0.63, "hydrogen_bonds_accepted": 0, "angle_from_the_leaving_atom": 89}, {"atoms": "Si2–F7", "group": "F", "length_ang": 1.679, "bond_order": 0.52, "charge": -0.62, "hydrogen_bonds_accepted": 0, "angle_from_the_leaving_atom": 89}, {"atoms": "Si2–O13", "group": "OH₂", "length_ang": 2.207, "bond_order": 0.22, "charge": -0.61, "hydrogen_bonds_accepted": 1, "angle_from_the_leaving_atom": 83}], "other_changing_bonds": [{"atoms": "O5–H28", "length_ang": 1.504, "bond_order": 0.18}, {"atoms": "O10–H26", "length_ang": 1.197, "bond_order": 0.43}, {"atoms": "O11–H28", "length_ang": 1.037, "bond_order": 0.63}, {"atoms": "O13–H26", "length_ang": 1.224, "bond_order": 0.39}], "other_imaginary_modes_counted_as_real_per_cm": ["99i"]}, {"point": "intermediate 2", "what": "an adduct", "molecules": "Si₂H₆O₂F₄ + C₂H₄O₂ + 2 H₂O", "free_energy_at_25_C_kJ_per_mol": {"ωB97M-V": -11.3, "PBE0-D3(BJ)": 2.2, "r²SCAN-D4": -10.5, "LC-ωPBE-D3(BJ)": -8.6, "ωB97M-V in C-PCM": 2.9}, "energy_without_thermal_terms_by_ωB97M-V_kJ_per_mol": -86.2, "centre": "Si2", "centre's_charge": 1.99, "centre's_neighbours": [{"atoms": "Si2–O5", "group": "OH(Si), which leaves", "length_ang": 1.886, "bond_order": 0.4, "charge": -0.84, "hydrogen_bonds_accepted": 0}, {"atoms": "Si2–F1", "group": "F", "length_ang": 1.672, "bond_order": 0.53, "charge": -0.61, "hydrogen_bonds_accepted": 0, "angle_from_the_leaving_atom": 87}, {"atoms": "Si2–F3", "group": "F", "length_ang": 1.668, "bond_order": 0.54, "charge": -0.63, "hydrogen_bonds_accepted": 0, "angle_from_the_leaving_atom": 89}, {"atoms": "Si2–F4", "group": "F", "length_ang": 1.706, "bond_order": 0.48, "charge": -0.6, "hydrogen_bonds_accepted": 1, "angle_from_the_leaving_atom": 87}, {"atoms": "Si2–F7", "group": "F", "length_ang": 1.663, "bond_order": 0.55, "charge": -0.63, "hydrogen_bonds_accepted": 0, "angle_from_the_leaving_atom": 178}, {"atoms": "Si2–O12", "group": "OH₂", "length_ang": 1.837, "bond_order": 0.44, "charge": -0.7, "hydrogen_bonds_accepted": 0, "angle_from_the_leaving_atom": 87}]}, {"point": "saddle 3", "what": "Between the two ends of its descents, Si2–O5 breaks.", "unstable_mode_per_cm": "69i", "that_mode_mostly_changes": ["Si2–O5"], "free_energy_at_25_C_kJ_per_mol": {"ωB97M-V": 16.7, "PBE0-D3(BJ)": 24.5, "r²SCAN-D4": 13.2, "LC-ωPBE-D3(BJ)": 21.6, "ωB97M-V in C-PCM": 31.7}, "energy_without_thermal_terms_by_ωB97M-V_kJ_per_mol": -50.5, "centre": "Si2", "centre's_charge": 2.07, "centre's_neighbours": [{"atoms": "Si2–O5", "group": "OH(Si), which leaves", "length_ang": 3.064, "bond_order": 0.04, "charge": -0.92, "hydrogen_bonds_accepted": 0}, {"atoms": "Si2–F1", "group": "F", "length_ang": 1.629, "bond_order": 0.61, "charge": -0.59, "hydrogen_bonds_accepted": 0, "angle_from_the_leaving_atom": 69}, {"atoms": "Si2–F3", "group": "F", "length_ang": 1.692, "bond_order": 0.51, "charge": -0.6, "hydrogen_bonds_accepted": 1, "angle_from_the_leaving_atom": 88}, {"atoms": "Si2–F4", "group": "F", "length_ang": 1.657, "bond_order": 0.56, "charge": -0.63, "hydrogen_bonds_accepted": 0, "angle_from_the_leaving_atom": 84}, {"atoms": "Si2–F7", "group": "F", "length_ang": 1.619, "bond_order": 0.61, "charge": -0.6, "hydrogen_bonds_accepted": 0, "angle_from_the_leaving_atom": 179}, {"atoms": "Si2–O12", "group": "OH₂", "length_ang": 1.727, "bond_order": 0.56, "charge": -0.72, "hydrogen_bonds_accepted": 0, "angle_from_the_leaving_atom": 70}]}, {"point": "the products' complex", "molecules": "SiHOF₄⁻ + C₂H₄O₂ + SiH₄O + H₃O⁺ + H₂O", "free_energy_at_25_C_kJ_per_mol": {"ωB97M-V": 6.3, "PBE0-D3(BJ)": 5.0, "r²SCAN-D4": -0.7, "LC-ωPBE-D3(BJ)": 5.2, "ωB97M-V in C-PCM": 19.1}, "energy_without_thermal_terms_by_ωB97M-V_kJ_per_mol": -58.4, "centre": "Si2", "centre's_charge": 2.06, "centre's_neighbours": [{"atoms": "Si2–O5", "group": "OH(Si), which leaves", "length_ang": 5.838, "bond_order": 0, "charge": -0.89, "hydrogen_bonds_accepted": 1}, {"atoms": "Si2–F1", "group": "F", "length_ang": 1.631, "bond_order": 0.6, "charge": -0.6, "hydrogen_bonds_accepted": 0}, {"atoms": "Si2–F3", "group": "F", "length_ang": 1.727, "bond_order": 0.48, "charge": -0.61, "hydrogen_bonds_accepted": 1}, {"atoms": "Si2–F4", "group": "F", "length_ang": 1.676, "bond_order": 0.53, "charge": -0.64, "hydrogen_bonds_accepted": 0}, {"atoms": "Si2–F7", "group": "F", "length_ang": 1.631, "bond_order": 0.6, "charge": -0.6, "hydrogen_bonds_accepted": 0}, {"atoms": "Si2–O12", "group": "OH", "length_ang": 1.662, "bond_order": 0.69, "charge": -0.86, "hydrogen_bonds_accepted": 1}]}], "barrier": {"at_25_C_kJ_per_mol": {"ωB97M-V": 28.0, "PBE0-D3(BJ)": 30.9, "r²SCAN-D4": 23.7, "LC-ωPBE-D3(BJ)": 30.2, "ωB97M-V in C-PCM": 38.7}, "range_over_the_methods_kJ_per_mol": 15.0, "that_range_as_percent_of_ωB97M-V's_barrier": 54, "by_ωB97M-V_it_runs": "from intermediate 2 to saddle 3", "its_parts_by_ωB97M-V_kJ_per_mol": {"energy_in_a_vacuum": 1.7, "the_continuum": 34.0, "zero_point_energy": -5.7, "thermal_enthalpy": 0.2, "minus_T_times_entropy": -2.2}, "the_same_rise_by_the_structures'_B3LYP-D4_kJ_per_mol": 28.7}, "rates": [{"celsius": 25, "barrier_by_ωB97M-V_kJ_per_mol": 28.0, "log10_of_the_rate_per_second_with_1_mol_per_L_of_etchant_with_its_parts_together": {"ωB97M-V": 7.9, "PBE0-D3(BJ)": 7.4, "r²SCAN-D4": 8.6, "LC-ωPBE-D3(BJ)": 7.5, "ωB97M-V in C-PCM": 6.0}}, {"celsius": 80, "barrier_by_ωB97M-V_kJ_per_mol": 35.5, "log10_of_the_rate_per_second_with_1_mol_per_L_of_etchant_with_its_parts_together": {"ωB97M-V": 7.6, "PBE0-D3(BJ)": 6.7, "r²SCAN-D4": 8.2, "LC-ωPBE-D3(BJ)": 7.2, "ωB97M-V in C-PCM": 5.6}}], "another_path": {"mechanism": "associative: the centre takes a new group, and the bond breaks afterwards", "points": ["the reactants' complex", "saddle 1", "intermediate 1", {"point": "saddle 4", "what": "Between the two ends of its descents, Si2–O13 forms.", "unstable_mode_per_cm": "59i", "that_mode_mostly_changes": ["Si2–O13"], "free_energy_at_25_C_kJ_per_mol": {"ωB97M-V": 16.2, "PBE0-D3(BJ)": 24.0, "r²SCAN-D4": 11.5, "LC-ωPBE-D3(BJ)": 19.1, "ωB97M-V in C-PCM": 32.0}, "energy_without_thermal_terms_by_ωB97M-V_kJ_per_mol": -50.2, "centre": "Si2", "centre's_charge": 2.03, "centre's_neighbours": [{"atoms": "Si2–O5", "group": "O(Si), which leaves", "length_ang": 1.688, "bond_order": 0.63, "charge": -1.0, "hydrogen_bonds_accepted": 1}, {"atoms": "Si2–F1", "group": "F", "length_ang": 1.67, "bond_order": 0.54, "charge": -0.63, "hydrogen_bonds_accepted": 0, "angle_from_the_leaving_atom": 89}, {"atoms": "Si2–F3", "group": "F", "length_ang": 1.685, "bond_order": 0.53, "charge": -0.62, "hydrogen_bonds_accepted": 0, "angle_from_the_leaving_atom": 90}, {"atoms": "Si2–F4", "group": "F", "length_ang": 1.667, "bond_order": 0.56, "charge": -0.58, "hydrogen_bonds_accepted": 1, "angle_from_the_leaving_atom": 146}, {"atoms": "Si2–F7", "group": "F", "length_ang": 1.627, "bond_order": 0.59, "charge": -0.6, "hydrogen_bonds_accepted": 0, "angle_from_the_leaving_atom": 109}, {"atoms": "Si2–O13", "group": "OH₂", "length_ang": 2.976, "bond_order": 0.05, "charge": -0.69, "hydrogen_bonds_accepted": 1, "angle_from_the_leaving_atom": 72}]}, {"point": "intermediate 3", "what": "an adduct", "molecules": "Si₂H₅O₂F₄⁻ + C₂H₄O₂ + H₃O⁺ + H₂O", "free_energy_at_25_C_kJ_per_mol": {"ωB97M-V": 0.3, "PBE0-D3(BJ)": 9.8, "r²SCAN-D4": -3.9, "LC-ωPBE-D3(BJ)": 0.8, "ωB97M-V in C-PCM": 19.6}, "energy_without_thermal_terms_by_ωB97M-V_kJ_per_mol": -75.0, "centre": "Si2", "centre's_charge": 1.98, "centre's_neighbours": [{"atoms": "Si2–O5", "group": "O(Si), which leaves", "length_ang": 1.76, "bond_order": 0.52, "charge": -0.98, "hydrogen_bonds_accepted": 1}, {"atoms": "Si2–F1", "group": "F", "length_ang": 1.733, "bond_order": 0.46, "charge": -0.6, "hydrogen_bonds_accepted": 1, "angle_from_the_leaving_atom": 90}, {"atoms": "Si2–F3", "group": "F", "length_ang": 1.683, "bond_order": 0.53, "charge": -0.64, "hydrogen_bonds_accepted": 0, "angle_from_the_leaving_atom": 172}, {"atoms": "Si2–F4", "group": "F", "length_ang": 1.68, "bond_order": 0.52, "charge": -0.64, "hydrogen_bonds_accepted": 0, "angle_from_the_leaving_atom": 91}, {"atoms": "Si2–F7", "group": "F", "length_ang": 1.675, "bond_order": 0.53, "charge": -0.62, "hydrogen_bonds_accepted": 0, "angle_from_the_leaving_atom": 93}, {"atoms": "Si2–O13", "group": "OH₂", "length_ang": 1.91, "bond_order": 0.38, "charge": -0.69, "hydrogen_bonds_accepted": 0, "angle_from_the_leaving_atom": 85}]}, {"point": "saddle 5", "what": "Between the two ends of its descents, H26 moves from O13 to O10 and H28 moves from O11 to O5.", "unstable_mode_per_cm": "760i", "that_mode_mostly_changes": ["O13–H26", "O10–H26", "O11–H28", "O5–H28"], "free_energy_at_25_C_kJ_per_mol": {"ωB97M-V": 17.6, "PBE0-D3(BJ)": 20.9, "r²SCAN-D4": 1.2, "LC-ωPBE-D3(BJ)": 13.5, "ωB97M-V in C-PCM": 37.9}, "energy_without_thermal_terms_by_ωB97M-V_kJ_per_mol": -41.8, "centre": "Si2", "centre's_charge": 1.97, "centre's_neighbours": [{"atoms": "Si2–O5", "group": "OH(Si), which leaves", "length_ang": 1.826, "bond_order": 0.44, "charge": -0.89, "hydrogen_bonds_accepted": 0}, {"atoms": "Si2–F1", "group": "F", "length_ang": 1.709, "bond_order": 0.5, "charge": -0.6, "hydrogen_bonds_accepted": 1, "angle_from_the_leaving_atom": 90}, {"atoms": "Si2–F3", "group": "F", "length_ang": 1.674, "bond_order": 0.54, "charge": -0.63, "hydrogen_bonds_accepted": 0, "angle_from_the_leaving_atom": 178}, {"atoms": "Si2–F4", "group": "F", "length_ang": 1.731, "bond_order": 0.46, "charge": -0.59, "hydrogen_bonds_accepted": 1, "angle_from_the_leaving_atom": 87}, {"atoms": "Si2–F7", "group": "F", "length_ang": 1.686, "bond_order": 0.51, "charge": -0.63, "hydrogen_bonds_accepted": 0, "angle_from_the_leaving_atom": 89}, {"atoms": "Si2–O13", "group": "OH", "length_ang": 1.788, "bond_order": 0.51, "charge": -0.8, "hydrogen_bonds_accepted": 1, "angle_from_the_leaving_atom": 87}], "other_changing_bonds": [{"atoms": "O5–H28", "length_ang": 1.147, "bond_order": 0.46}, {"atoms": "O10–H26", "length_ang": 1.169, "bond_order": 0.46}, {"atoms": "O11–H28", "length_ang": 1.273, "bond_order": 0.36}, {"atoms": "O13–H26", "length_ang": 1.251, "bond_order": 0.37}]}, {"point": "intermediate 4", "what": "an adduct", "molecules": "Si₂H₅O₂F₄⁻ + C₂H₄O₂ + H₃O⁺ + H₂O", "free_energy_at_25_C_kJ_per_mol": {"ωB97M-V": 14.7, "PBE0-D3(BJ)": 24.9, "r²SCAN-D4": 11.8, "LC-ωPBE-D3(BJ)": 16.4, "ωB97M-V in C-PCM": 34.8}, "energy_without_thermal_terms_by_ωB97M-V_kJ_per_mol": -62.1, "centre": "Si2", "centre's_charge": 1.99, "centre's_neighbours": [{"atoms": "Si2–O5", "group": "OH(Si), which leaves", "length_ang": 1.949, "bond_order": 0.35, "charge": -0.82, "hydrogen_bonds_accepted": 0}, {"atoms": "Si2–F1", "group": "F", "length_ang": 1.681, "bond_order": 0.54, "charge": -0.64, "hydrogen_bonds_accepted": 0, "angle_from_the_leaving_atom": 87}, {"atoms": "Si2–F3", "group": "F", "length_ang": 1.692, "bond_order": 0.5, "charge": -0.63, "hydrogen_bonds_accepted": 0, "angle_from_the_leaving_atom": 84}, {"atoms": "Si2–F4", "group": "F", "length_ang": 1.674, "bond_order": 0.52, "charge": -0.64, "hydrogen_bonds_accepted": 0, "angle_from_the_leaving_atom": 86}, {"atoms": "Si2–F7", "group": "F", "length_ang": 1.671, "bond_order": 0.54, "charge": -0.63, "hydrogen_bonds_accepted": 0, "angle_from_the_leaving_atom": 178}, {"atoms": "Si2–O12", "group": "OH", "length_ang": 1.791, "bond_order": 0.5, "charge": -0.81, "hydrogen_bonds_accepted": 2, "angle_from_the_leaving_atom": 88}], "imaginary_modes_counted_as_real_per_cm": ["14i"]}, {"point": "saddle 6", "what": "Between the two ends of its descents, Si2–O5 breaks.", "unstable_mode_per_cm": "68i", "that_mode_mostly_changes": ["Si2–O5"], "free_energy_at_25_C_kJ_per_mol": {"ωB97M-V": 19.1, "PBE0-D3(BJ)": 27.3, "r²SCAN-D4": 17.0, "LC-ωPBE-D3(BJ)": 23.6, "ωB97M-V in C-PCM": 32.9}, "energy_without_thermal_terms_by_ωB97M-V_kJ_per_mol": -47.5, "centre": "Si2", "centre's_charge": 2.04, "centre's_neighbours": [{"atoms": "Si2–O5", "group": "OH(Si), which leaves", "length_ang": 2.874, "bond_order": 0.06, "charge": -0.9, "hydrogen_bonds_accepted": 0}, {"atoms": "Si2–F1", "group": "F", "length_ang": 1.645, "bond_order": 0.58, "charge": -0.6, "hydrogen_bonds_accepted": 0, "angle_from_the_leaving_atom": 72}, {"atoms": "Si2–F3", "group": "F", "length_ang": 1.674, "bond_order": 0.55, "charge": -0.63, "hydrogen_bonds_accepted": 0, "angle_from_the_leaving_atom": 86}, {"atoms": "Si2–F4", "group": "F", "length_ang": 1.701, "bond_order": 0.49, "charge": -0.6, "hydrogen_bonds_accepted": 1, "angle_from_the_leaving_atom": 83}, {"atoms": "Si2–F7", "group": "F", "length_ang": 1.629, "bond_order": 0.59, "charge": -0.61, "hydrogen_bonds_accepted": 0, "angle_from_the_leaving_atom": 176}, {"atoms": "Si2–O12", "group": "OH", "length_ang": 1.694, "bond_order": 0.64, "charge": -0.84, "hydrogen_bonds_accepted": 1, "angle_from_the_leaving_atom": 76}]}, "the products' complex"], "barrier_at_25_C_kJ_per_mol": {"ωB97M-V": 30.4, "PBE0-D3(BJ)": 30.9, "r²SCAN-D4": 27.6, "LC-ωPBE-D3(BJ)": 32.2, "ωB97M-V in C-PCM": 38.7}}, "ways_into_side_wells": [{"from": "the reactants' complex", "to": "an adduct", "point": "held point 1", "what": "No lower saddle was found for this part, in which Si2–O11 forms. In its place this is the structure relaxed with Si2–O11 held apart, from which DFT falls to the bonded side when it's let go.", "force_left_on_that_bond_eV_per_ang": 0.05, "free_energy_at_25_C_kJ_per_mol": {"ωB97M-V": 52.9, "PBE0-D3(BJ)": 51.6, "r²SCAN-D4": 46.6, "LC-ωPBE-D3(BJ)": 49.3, "ωB97M-V in C-PCM": 72.2}, "energy_without_thermal_terms_by_ωB97M-V_kJ_per_mol": -0.2, "centre": "Si2", "centre's_charge": 2.13, "centre's_neighbours": [{"atoms": "Si2–O5", "group": "O(Si), which leaves", "length_ang": 1.568, "bond_order": 0.81, "charge": -1.01, "hydrogen_bonds_accepted": 0}, {"atoms": "Si2–F1", "group": "F", "length_ang": 1.59, "bond_order": 0.65, "charge": -0.57, "hydrogen_bonds_accepted": 0, "angle_from_the_leaving_atom": 111}, {"atoms": "Si2–F3", "group": "F", "length_ang": 1.585, "bond_order": 0.66, "charge": -0.57, "hydrogen_bonds_accepted": 0, "angle_from_the_leaving_atom": 112}, {"atoms": "Si2–F4", "group": "F", "length_ang": 1.583, "bond_order": 0.66, "charge": -0.56, "hydrogen_bonds_accepted": 0, "angle_from_the_leaving_atom": 114}, {"atoms": "Si2–O11", "group": "O(C)", "length_ang": 3.368, "bond_order": 0, "charge": -0.66, "hydrogen_bonds_accepted": 0, "angle_from_the_leaving_atom": 76}]}, {"from": "the reactants' complex", "to": "an adduct", "point": "held point 2", "what": "No lower saddle was found for this part, in which Si2–O13 forms. In its place this is the structure relaxed with Si2–O13 held apart, from which DFT falls to the bonded side when it's let go.", "force_left_on_that_bond_eV_per_ang": 0.04, "free_energy_at_25_C_kJ_per_mol": {"ωB97M-V": 41.4, "PBE0-D3(BJ)": 44.3, "r²SCAN-D4": 39.3, "LC-ωPBE-D3(BJ)": 43.6, "ωB97M-V in C-PCM": 55.7}, "energy_without_thermal_terms_by_ωB97M-V_kJ_per_mol": -9.7, "centre": "Si2", "centre's_charge": 2.14, "centre's_neighbours": [{"atoms": "Si2–O5", "group": "O(Si), which leaves", "length_ang": 1.571, "bond_order": 0.81, "charge": -1.02, "hydrogen_bonds_accepted": 0}, {"atoms": "Si2–F1", "group": "F", "length_ang": 1.584, "bond_order": 0.66, "charge": -0.56, "hydrogen_bonds_accepted": 0, "angle_from_the_leaving_atom": 114}, {"atoms": "Si2–F3", "group": "F", "length_ang": 1.59, "bond_order": 0.65, "charge": -0.56, "hydrogen_bonds_accepted": 1, "angle_from_the_leaving_atom": 112}, {"atoms": "Si2–F4", "group": "F", "length_ang": 1.588, "bond_order": 0.66, "charge": -0.57, "hydrogen_bonds_accepted": 0, "angle_from_the_leaving_atom": 112}, {"atoms": "Si2–O13", "group": "OH₂", "length_ang": 3.369, "bond_order": 0, "charge": -0.83, "hydrogen_bonds_accepted": 0, "angle_from_the_leaving_atom": 73}], "other_imaginary_modes_counted_as_real_per_cm": ["23i"]}], "net_reaction": {"about": "That bond's reaction with the neutral reagent, between separate molecules in the continuum with no explicit water, each at 1 mol/L but for water, which is pure. Against eight measured equilibria, ωB97M-V's net reactions are 28 kJ/mol (109%) too favourable for the four in which HF replaces a borate's OH, and 6 (47%) off on average for the rest. Against the NBS tables (Wagman et al., J. Phys. Chem. Ref. Data 11, Suppl. 2, 1982), ωB97M-V in SMD hydrates a lone HF 14 kJ/mol (43%) too weakly, and a water 4 kJ/mol (16%) too strongly, which by itself makes the side with HF too high.", "smiles": "F + F[Si](F)(F)O[SiH3] >> F[Si](F)(F)F + O[SiH3]", "free_energy_at_25_C_kJ_per_mol": {"ωB97M-V": -10.3, "PBE0-D3(BJ)": -9.0, "r²SCAN-D4": -14.7, "LC-ωPBE-D3(BJ)": -5.9, "CCSD(T)": -10.4, "ωB97M-V in C-PCM": -7.1}, "energy_without_thermal_terms_by_ωB97M-V_kJ_per_mol": -5.2}, "other_saddles_or_held_points": {"about": "These are the structures' own B3LYP-D4 energies, with no thermal terms, above the reactants' complex. None is on the paths above.", "list": [{"between": ["intermediate 2", "an adduct"], "is_a_saddle": true, "energy_kJ_per_mol": 14.9, "changing_bonds_ang": ["Si–F 2.57", "F–H 0.99", "O–H 1.46"]}, {"between": ["an adduct", "an adduct"], "is_a_saddle": true, "energy_kJ_per_mol": 16.7, "changing_bonds_ang": ["Si–O 3.09"]}, {"between": ["an adduct", "an adduct"], "is_a_saddle": true, "energy_kJ_per_mol": 21.4, "changing_bonds_ang": ["Si–O 2.67"]}]}, "starts_in_the_search": 8415, "series": ["Si–OSiH₃, with OH or F on the centre, in which what changes is the number of F groups on the centre", "Si–OSiH₃, with F or OSiH₃ on the centre, in which what changes is the number of OSiH₃ groups on the centre", "SiF₃ bound to another Si through O, in which what changes is the group that leaves", "Si–OSiH₃, with F or CH₃ on the centre, in which what changes is the number of CH₃ groups on the centre", "SiF₃ bound to SiH₃ through a bridge, in which what changes is the bridge", "SiF₃–OSiH₃ with each etchant"], "structures_ang": {"the separate cluster": ["F -0.840 -1.371 2.127", "Si -1.008 -0.107 1.184", "F -0.867 1.173 2.108", "F -2.503 -0.129 0.655", "O 0.038 -0.112 0.014", "Si 1.081 0.096 -1.262", "H 1.416 1.532 -1.351", "H 0.395 -0.367 -2.486", "H 2.287 -0.714 -0.989"], "the reactants' complex": ["F -2.817 -1.177 -1.099", "Si -2.245 0.289 -0.877", "F -2.395 0.570 0.674", "F -3.266 1.239 -1.635", "O -0.774 0.372 -1.443", "Si 0.569 1.209 -1.958", "F -1.322 3.027 -0.400", "C -0.301 -3.317 -0.968", "C 0.337 -2.283 -0.088", "O 1.586 -2.012 -0.412", "O -0.259 -1.726 0.834", "O -0.289 2.890 1.790", "O 2.876 -0.233 1.007", "O 0.571 0.401 2.312", "H 1.400 0.229 -2.689", "H 0.153 2.298 -2.866", "H 1.304 1.728 -0.789", "H -0.901 2.972 0.520", "H -0.489 -2.861 -1.953", "H -1.250 -3.656 -0.539", "H 0.383 -4.164 -1.120", "H 2.026 -1.305 0.171", "H -0.009 1.954 1.989", "H -0.926 3.126 2.483", "H 2.167 0.151 1.578", "H 3.161 0.494 0.431", "H 0.215 -0.369 1.798", "H 0.492 0.155 3.247"], "saddle 1": ["F -2.986 -0.701 -0.530", "Si -1.918 0.290 -1.232", "F -2.814 0.790 -2.452", "F -1.770 1.366 -0.064", "O -0.700 -0.699 -1.533", "Si 0.757 -0.845 -2.325", "F -0.536 1.793 -2.217", "C -0.160 -3.154 0.825", "C 0.083 -1.749 1.290", "O 1.122 -1.131 1.055", "O -0.922 -1.239 1.973", "O 1.504 1.532 1.265", "O -0.614 1.166 2.971", "O 1.021 2.921 -0.872", "H 1.174 -2.252 -2.146", "H 0.565 -0.562 -3.764", "H 1.769 0.061 -1.748", "H 0.133 1.529 2.442", "H -1.091 -3.188 0.240", "H -0.297 -3.807 1.701", "H 0.680 -3.511 0.219", "H 1.850 3.030 -1.368", "H 2.386 1.688 1.636", "H 1.414 0.546 1.170", "H -0.754 -0.299 2.317", "H -1.380 1.716 2.745", "H 1.240 2.360 -0.052", "H 0.248 2.352 -1.546"], "intermediate 1": ["F -2.995 -0.015 -0.434", "Si -1.860 0.853 -1.310", "F -2.960 1.161 -2.474", "F -1.753 1.928 -0.066", "O -0.861 -0.445 -1.438", "Si 0.460 -0.876 -2.333", "F -0.743 1.860 -2.163", "C 0.233 -3.311 0.996", "C 0.372 -1.846 1.267", "O 1.345 -1.187 0.889", "O -0.642 -1.329 1.929", "O 1.624 1.347 1.252", "O -0.706 1.328 2.382", "O 1.468 2.750 -0.860", "H 0.724 -2.305 -2.061", "H 0.170 -0.700 -3.778", "H 1.650 -0.072 -1.976", "H -1.319 1.689 1.712", "H -0.579 -3.453 0.264", "H -0.055 -3.840 1.916", "H 1.167 -3.718 0.590", "H 2.232 2.621 -1.443", "H 0.781 1.530 1.772", "H 1.572 1.887 0.366", "H -0.573 -0.344 2.088", "H -0.989 1.667 3.246", "H 1.552 0.348 1.053", "H 0.686 2.471 -1.386"], "saddle 2": ["F -0.051 2.798 2.241", "Si 0.118 1.269 1.648", "F 1.147 0.716 2.853", "F 1.444 1.576 0.681", "O -0.902 1.445 0.249", "Si -2.561 1.456 0.177", "F -1.174 0.601 2.488", "C 1.183 -0.044 -3.749", "C 0.691 0.106 -2.350", "O 0.822 -0.842 -1.533", "O 0.165 1.244 -2.045", "O -1.589 -2.349 1.359", "O 0.388 -0.769 0.843", "O 2.472 -1.696 2.058", "H -3.133 0.106 0.392", "H -2.904 1.904 -1.195", "H -3.132 2.403 1.162", "H 3.267 -1.738 1.502", "H 0.498 0.449 -4.450", "H 2.160 0.465 -3.815", "H 1.316 -1.103 -3.999", "H -1.583 -3.140 0.797", "H -2.433 -1.909 1.164", "H 2.617 -0.938 2.651", "H 1.213 -1.188 1.276", "H 0.568 -0.756 -0.367", "H -0.401 -1.388 1.042", "H -0.208 1.323 -1.080"], "intermediate 2": ["F -0.219 2.734 2.077", "Si 0.315 1.159 1.904", "F -0.886 0.523 2.872", "F 1.508 1.644 0.784", "O -0.867 1.036 0.439", "Si -1.596 2.336 -0.371", "F 1.397 1.253 3.163", "C 1.550 -0.831 -3.350", "C 1.537 -0.387 -1.922", "O 1.674 0.918 -1.764", "O 1.397 -1.158 -0.971", "O 0.834 -0.560 1.516", "O -0.824 -2.539 2.106", "O -1.895 -1.207 -0.081", "H -2.222 1.723 -1.562", "H -2.624 2.964 0.483", "H -0.549 3.298 -0.758", "H 0.243 -1.306 1.828", "H 2.421 -0.403 -3.868", "H 1.564 -1.925 -3.412", "H 0.647 -0.442 -3.846", "H -1.497 -1.577 -0.885", "H 1.103 -0.764 0.566", "H 1.641 1.176 -0.807", "H -0.469 -3.440 2.044", "H -1.303 -2.504 2.950", "H -1.618 -1.810 0.647", "H -1.261 0.092 0.221"], "saddle 3": ["F 1.414 3.075 0.075", "Si 2.151 1.654 -0.223", "F 1.765 1.164 1.350", "F 2.299 2.036 -1.829", "O -0.835 1.475 -0.885", "Si -1.766 2.219 0.259", "F 3.733 1.768 0.100", "C -1.080 -2.598 2.324", "C -0.130 -1.594 1.760", "O 0.159 -0.598 2.572", "O 0.340 -1.670 0.619", "O 1.755 0.047 -0.718", "O 1.049 -0.651 -3.001", "O -1.258 -1.123 -1.652", "H -3.177 1.764 0.155", "H -1.282 1.935 1.632", "H -1.695 3.678 0.012", "H 1.257 -0.597 -0.113", "H -2.081 -2.136 2.367", "H -1.116 -3.490 1.689", "H -0.792 -2.858 3.353", "H -0.909 -1.613 -0.882", "H 1.525 -0.191 -1.725", "H 0.752 0.061 2.133", "H 0.122 -0.882 -2.749", "H 0.976 0.084 -3.631", "H -2.126 -1.507 -1.852", "H -1.049 0.547 -1.141"], "the products' complex": ["F 3.888 2.162 -1.367", "Si 2.969 0.930 -1.912", "F 3.466 0.008 -0.539", "F 2.522 1.824 -3.257", "O -2.152 -0.401 0.556", "Si -3.172 -1.461 1.321", "F 3.704 -0.174 -2.861", "C 0.520 -1.399 2.979", "C 1.161 -0.855 1.743", "O 2.475 -0.839 1.747", "O 0.509 -0.456 0.770", "O 1.373 0.780 -1.472", "O -0.624 1.713 -2.691", "O -2.643 1.496 -1.260", "H -4.513 -1.228 0.740", "H -2.746 -2.864 1.088", "H -3.206 -1.208 2.784", "H 1.133 0.291 -0.645", "H -0.285 -0.722 3.298", "H 0.059 -2.368 2.725", "H 1.248 -1.542 3.786", "H -2.491 0.805 -0.558", "H 0.208 1.322 -2.200", "H 2.833 -0.491 0.885", "H -0.766 1.192 -3.501", "H -1.488 1.615 -2.071", "H -2.815 2.325 -0.785", "H -1.169 -0.456 0.698"], "saddle 4": ["F -1.785 -0.746 0.240", "Si -0.799 -1.898 0.939", "F 0.414 -2.980 1.385", "F -0.920 -2.763 -0.480", "O 0.012 -0.667 1.762", "Si 1.358 -0.727 2.741", "F -1.935 -2.525 1.920", "C 0.082 3.959 0.444", "C 0.274 2.476 0.534", "O 1.197 1.874 -0.015", "O -0.636 1.863 1.269", "O -2.051 -1.833 -2.797", "O 1.125 -0.652 -0.959", "O 0.038 -0.470 -3.185", "H 2.563 -1.129 1.983", "H 1.538 0.654 3.245", "H 1.142 -1.644 3.884", "H -0.850 -1.010 -3.093", "H 0.187 4.396 1.450", "H -0.939 4.179 0.096", "H 0.820 4.402 -0.234", "H -1.804 -2.251 -1.944", "H 0.536 -0.525 -2.242", "H -2.155 -2.565 -3.426", "H 1.186 0.242 -0.532", "H 2.029 -1.002 -0.991", "H -0.188 0.461 -3.357", "H -0.439 0.882 1.366"], "intermediate 3": ["F 0.658 -1.112 2.073", "Si 0.242 -2.311 0.893", "F 1.582 -3.200 1.385", "F -0.056 -3.418 -0.335", "O -1.007 -1.243 0.263", "Si -2.385 -0.712 1.015", "F -0.797 -3.055 1.975", "C 0.852 3.446 0.575", "C 0.964 1.960 0.690", "O 1.260 1.226 -0.261", "O 0.727 1.486 1.893", "O 0.063 1.231 -2.714", "O 1.414 -1.394 -0.304", "O -1.099 -0.936 -2.237", "H -3.415 -1.778 1.064", "H -2.104 -0.241 2.390", "H -2.899 0.414 0.200", "H -0.590 -0.042 -2.478", "H 1.608 3.910 1.228", "H -0.136 3.768 0.935", "H 1.007 3.764 -0.462", "H 0.703 1.176 -3.442", "H -1.029 -1.093 -1.204", "H 0.596 1.388 -1.899", "H 1.383 -0.389 -0.258", "H 2.345 -1.661 -0.223", "H -0.650 -1.674 -2.686", "H 0.763 0.489 1.925"], "saddle 5": ["F -0.437 0.952 2.586", "Si 0.213 -0.487 1.931", "F 1.286 -0.652 3.205", "F 1.350 0.472 1.047", "O -0.903 -0.335 0.493", "Si -2.555 -0.661 0.478", "F -0.988 -1.374 2.716", "C 1.514 -1.150 -3.421", "C 0.974 -1.147 -2.024", "O 1.448 -2.006 -1.205", "O 0.104 -0.287 -1.706", "O 0.757 2.605 -0.256", "O 0.862 -1.953 1.141", "O -1.193 3.065 1.152", "H -2.814 -2.109 0.620", "H -3.015 -0.200 -0.852", "H -3.221 0.108 1.547", "H -2.037 2.930 0.690", "H 0.776 -0.746 -4.125", "H 2.403 -0.497 -3.437", "H 1.828 -2.160 -3.716", "H 1.439 3.291 -0.138", "H -0.137 2.887 0.316", "H -1.084 2.293 1.759", "H 1.605 -2.351 1.619", "H 1.133 -1.953 -0.080", "H 1.085 1.769 0.193", "H -0.395 -0.304 -0.535"], "intermediate 4": ["F 0.029 3.503 -0.173", "Si 0.404 1.964 0.387", "F 0.348 2.507 1.988", "F 0.199 1.312 -1.142", "O -1.512 1.692 0.619", "Si -2.402 2.025 2.022", "F 2.048 2.219 0.226", "C 3.265 -2.777 -1.789", "C 2.130 -2.128 -1.057", "O 2.483 -1.075 -0.355", "O 0.970 -2.553 -1.117", "O 0.643 0.291 0.979", "O -0.928 -1.514 0.268", "O -2.649 0.002 -1.078", "H -3.787 1.629 1.683", "H -1.900 1.213 3.148", "H -2.326 3.469 2.310", "H 0.859 0.249 1.923", "H 3.705 -2.049 -2.489", "H 4.050 -3.057 -1.070", "H 2.918 -3.661 -2.335", "H -2.492 0.133 -2.028", "H -0.358 -0.724 0.660", "H 1.732 -0.608 0.133", "H -1.623 -1.087 -0.312", "H -0.241 -1.975 -0.333", "H -3.605 -0.140 -0.982", "H -1.960 1.138 -0.086"], "saddle 6": ["F -0.167 1.284 2.813", "Si 1.000 1.142 1.663", "F 2.143 0.989 2.876", "F -0.244 0.995 0.512", "O 0.143 -1.502 2.394", "Si -0.758 -1.607 3.779", "F 1.373 2.676 1.261", "C -0.662 2.305 -4.212", "C -0.335 1.483 -3.005", "O -0.562 2.104 -1.863", "O 0.104 0.334 -3.069", "O 1.908 0.113 0.670", "O 0.950 -1.252 -1.218", "O -0.968 -2.488 0.051", "H -2.065 -0.916 3.648", "H -1.024 -3.031 4.116", "H 0.042 -0.992 4.860", "H 2.738 -0.209 1.051", "H -0.433 1.750 -5.129", "H -1.730 2.572 -4.188", "H -0.088 3.244 -4.180", "H -1.867 -2.164 -0.124", "H 1.368 -0.692 -0.450", "H -0.361 1.553 -1.064", "H 0.175 -1.757 -0.810", "H 0.581 -0.603 -1.909", "H -1.014 -3.453 -0.046", "H -0.249 -1.878 1.574"], "held point 1": ["F 3.406 -1.056 2.313", "Si 2.562 0.028 1.512", "F 3.052 1.439 2.042", "F 3.033 -0.093 0.005", "O 1.021 -0.184 1.713", "Si -0.545 -0.569 2.098", "F -2.827 0.461 -0.941", "C -1.062 3.227 0.066", "C -0.053 2.190 -0.367", "O -0.538 1.028 -0.701", "O 1.161 2.425 -0.394", "O -2.015 -1.808 -2.225", "O 1.555 -2.936 -0.405", "O 0.401 -1.054 -1.773", "H -0.514 -1.307 3.381", "H -1.312 0.683 2.246", "H -1.097 -1.425 1.031", "H -1.827 0.781 -0.796", "H -0.569 4.169 0.333", "H -1.629 2.845 0.930", "H -1.784 3.402 -0.747", "H 0.186 -0.174 -1.275", "H -2.274 -1.804 -3.160", "H -2.471 -1.034 -1.821", "H 1.279 -3.147 0.501", "H 2.525 -2.933 -0.384", "H 0.859 -1.723 -1.164", "H -0.523 -1.431 -2.016"], "held point 2": ["F -1.552 3.539 0.994", "Si -1.969 2.610 -0.218", "F -0.789 2.665 -1.282", "F -3.202 3.328 -0.915", "O -2.313 1.136 0.200", "Si -3.011 -0.169 0.966", "F 2.567 -0.357 -2.043", "C 0.294 -3.044 1.368", "C 0.629 -2.063 0.288", "O 1.858 -2.181 -0.183", "O -0.158 -1.199 -0.103", "O 0.294 0.141 -2.353", "O 0.773 1.311 1.246", "O 3.041 1.765 -0.332", "H -2.155 -0.563 2.100", "H -4.338 0.270 1.454", "H -3.161 -1.255 -0.021", "H 2.083 -1.490 -0.862", "H -0.792 -3.110 1.497", "H 0.727 -4.029 1.148", "H 0.745 -2.680 2.307", "H 0.110 1.089 -2.232", "H 1.517 -0.066 -2.263", "H -0.015 -0.308 -1.515", "H 1.572 1.490 0.702", "H 0.378 0.525 0.835", "H 3.006 1.004 -0.948", "H 3.862 1.642 0.168"]}, "run_times": ["search by a learned potential (OrbMol-v2) plus a model of solvation (28 atoms): 590 s on 32 vCPUs (AMD EPYC).", "convergence of saddles, with the descents to their ends, by B3LYP-D4 in C-PCM water, in PySCF, 14 runs (28 atoms): 231 to 949 s each on 8 vCPUs (AMD EPYC, Intel Xeon).", "relaxation of the lowest candidates by B3LYP-D4 in C-PCM water, in PySCF, 7 runs (28 atoms): 53 to 1,738 s each on 8 vCPUs (AMD EPYC, Intel Xeon).", "vibrations by B3LYP-D4 in C-PCM water, in PySCF, 14 runs (28 atoms): 467 to 897 s each on 32 vCPUs (AMD EPYC, Intel Xeon).", "def2-TZVPD single points in PySCF, in four functionals in SMD water, and in ωB97M-V also in C-PCM and a vacuum, 17 runs (28 atoms): 562 to 918 s each on 8 vCPUs (AMD EPYC, Intel Xeon).", "search by a learned potential (OrbMol-v2) plus a model of solvation, 4 runs (2 to 9 atoms): 11 to 175 s each on 4 vCPUs (AMD EPYC, Intel Xeon).", "relaxation of the lowest candidates by B3LYP-D4 in C-PCM water, in PySCF, 6 runs (2 to 19 atoms): 12 to 205 s each on 4 vCPUs (AMD EPYC, Intel Xeon).", "vibrations by B3LYP-D4 in C-PCM water, in PySCF, 4 runs (2 to 9 atoms): 7 to 130 s each on 4 vCPUs (AMD EPYC).", "search by a learned potential (OrbMol-v2) plus a model of solvation, 2 runs (19 atoms): 223 to 799 s each on 16 vCPUs (AMD EPYC).", "vibrations by B3LYP-D4 in C-PCM water, in PySCF, 2 runs (19 atoms): 214 to 224 s each on 16 vCPUs (AMD EPYC).", "def2-TZVPD single points in PySCF, in four functionals in SMD water, and in ωB97M-V also in C-PCM and a vacuum, 6 runs (2 to 19 atoms): 11 to 358 s each on 4 vCPUs (AMD EPYC, Intel Xeon)."]}